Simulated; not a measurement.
{"formula": "KPaUO6", "space_group": "Imma", "property": "refractive index and optical absorption", "method": {"name": "r²SCAN by independent particles, moved to HSE06's gap, without excitons, local fields, phonons or spin–orbit coupling", "program": "dft", "known_error": "In our tests on 54 crystals with direct gaps over 1.2 eV, it missed the refractive index measured below the gap by 3% on average, while Abbe numbers were about a quarter too high, and absorption near the edge was often only half the measured."}, "notes": ["The onsets share the error of HSE06's gap. In our three tests on gaps that end in an empty f level, HSE06 without spin–orbit coupling lay 0 to 1.1 eV above the measured optical gap.", "Coordinates of k are in the reciprocal axes of the conventional cell.", "The remaining notes are on the crystal's structure and ground state.", "Few compounds of Pa have been made, so a missing competing phase is likelier than usual.", "Where empty 5f levels set the gap, that in r²SCAN can be far narrower than a hybrid functional's, and we haven't tested it against measurement.", "With spin–orbit coupling a gap in r²SCAN is usually too narrow, so it needn't be nearer the real one than the gap without."], "caution": "Some of these results are doubtful; see the notes after them.", "structure": {"cell": {"a": 7.905, "b": 7.996, "c": 11.337}, "sites": [["K", "4e", 0, 0.25, 0.5702], ["Pa", "4c", 0.25, 0.25, 0.25], ["U", "4a", 0, 0, 0], ["O", "4e", 0, 0.25, 0.323], ["O", "4e", 0, 0.25, 0.9423], ["O", "16j", 0.1872, 0.0572, 0.1205]], "relaxed_in": "r²SCAN", "starting_structure": "a calculated one from the Alexandria database"}, "values": {"refractive_index_at_long_wavelengths": 1.89, "electronic_permittivity": 3.56, "refractive_index_at_589_nm": 1.94, "refractive_index_at_589_nm_by_polarisation": {"along a": 1.93, "along b": 1.94, "along c": 1.94}, "birefringence_at_long_wavelengths": 0.004, "birefringence_at_589_nm": 0.011, "abbe_number": 24, "onset_of_direct_absorption_at_1_per_μm_eV": 4.43, "onset_above_band_gap_eV": 0.64, "onset_of_direct_absorption_at_10_per_μm_eV": 4.54, "direct_absorption_at_589_nm_per_μm": 0, "efficiency_of_an_ideal_solar_cell_0.5_μm_thick_by_direct_absorption_percent": 0.0}, "ground_state": {"method": "r²SCAN", "program": "dft", "energy_above_hull_meV_per_atom": 99, "magnetic_order": "none"}, "notes_on_the_results": {"notes": ["Every transition is moved up by 1.61 eV, which makes the least direct gap 3.88 eV, as in HSE06. The band gap in HSE06 is 3.79 eV, and without phonons nothing is absorbed between the two.", "The transition across r²SCAN's least direct gap, at a point near k = (0, 0.44, 0.48), is forbidden or nearly so: its Kane energy 2|p|²/m is under 0.01 eV. The first transition at that point whose mean Kane energy is 1 eV or more lies 2.52 eV higher.", "Direct absorption that is under 1 per μm, but can still matter in a thick piece, begins at the least direct gap of 3.88 eV.", "The polarisations' onsets lie close together: their spread, from where one reaches 1 per μm to where all do, is 0.02 eV.", "Up to 11 eV, the mean ε₂, smoothed by 0.1 eV, has peaks of 3.0 at 4.8 eV and 3.9 at 8.2 eV.", "With an empty 5f shell, the real absorption can begin far under HSE06's gap. UO₃'s begins about 1 eV under it (Wei et al., Chem. Sci. 16, 6744, 2025), and uranyl salts absorb from 2.5 eV (Skrodzki et al., Sci. Rep. 8, 11629, 2018), though our HSE06 gives UO₂F₂ a gap of 5.0 eV. If p, d or f levels of Pa and uranium form a band edge, spin–orbit coupling mixes them, which can brighten a weak or forbidden transition, though not one that parity forbids. r²SCAN misplaces the f levels of Pa and uranium, so the transitions from or to them are unreliable.", "Spin–orbit coupling, which is left out, narrows the least direct gap by 0.38 eV, and may move the onsets by as much."]}, "run_times": {"this_property": ["HSE06 single point with band energies (18 atoms, 3×3×3 k-mesh, bands at 7 k-points): 2.8 min on 16 vCPUs (Intel Xeon).", "r²SCAN single point with independent-particle optics (18 atoms, 48 k-points, 190 bands, k·p interpolation between the k-points): 2.5 min on 4 vCPUs (Intel Xeon).", "r²SCAN single point with independent-particle optics (18 atoms, 48 k-points, 1 k-point for the optics, 77 empty bands): 53 s on 4 vCPUs (Intel Xeon).", "Together these used 58 vCPU-minutes."]}}